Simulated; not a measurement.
{"formula": "InW3Te3", "space_group": "P6_3/m", "property": "electric field gradients and quadrupole couplings", "method": {"name": "r²SCAN+rVV10", "program": "dft", "known_error": "In our tests on 74 crystals, 83 quadrupole couplings of various elements lay typically 10% from the measured ones, and within 25% four times in five, though small ones can be far off."}, "notes": ["The gradients are for atoms at rest. Vzz is the tensor's principal value of largest size. A coupling is the size of eQVzz/h, for the isotope's tabulated quadrupole moment Q (Stone, IAEA, INDC(NDS)-0833, 2021).", "Spin–orbit coupling is left out, which can move the gradients at and beside In, W and Te. In our tests it moved some heavy elements' by next to nothing, and Bi's in Bi₂Se₃ by over half.", "We haven't compared a gradient at W with measurement, so the known error doesn't cover it."], "caution": "Some of these results are doubtful; see the notes after them.", "values": {"sites": {"In": {"Vzz_1e21_V_per_m2": 0.23, "asymmetry": 0.0, "Vzz_axis": "along c", "isotope": "115In", "quadrupole_coupling_size_MHz": 4.26, "highest_NQR_line_MHz": 0.71}, "W": {"Vzz_1e21_V_per_m2": -25.6, "asymmetry": 0.08}, "Te": {"Vzz_1e21_V_per_m2": 17.7, "asymmetry": 0.94}}}, "structure": {"cell": {"a": 9.551, "c": 4.545}, "sites": [["In", "2c", "1/3", "2/3", 0.25], ["W", "6h", 0.0279, 0.1721, 0.25], ["Te", "6h", 0.3733, 0.3114, 0.25]], "relaxed_in": "r²SCAN+rVV10", "starting_structure": "a guess, made by putting other elements into another crystal's structure, and relaxing or resizing it with learned potentials"}, "ground_state": {"method": "r²SCAN+rVV10", "program": "dft", "energy_above_hull_meV_per_atom": 106, "magnetic_order": "none"}, "notes_on_the_results": {"notes": ["By Löwdin's projections, In's p orbital along the axis of Vzz holds 0.36 electrons, and the two across it 0.39 each on average. These counts move charge from anions to cations, so they compare only between sites with like neighbours, and to about 0.03 electron. In our tests an imbalance of under 0.2 electron followed the gradient poorly.", "Where the asymmetry is near 1, Vzz's sign and axis say little."]}, "run_times": {"this_property": ["r²SCAN+rVV10 single point with electric field gradients (14 atoms, 297 k-points): 19 s on 16 vCPUs (Intel Xeon).", "r²SCAN+rVV10 single point (14 atoms, 297 k-points): 26 s on 16 vCPUs (Intel Xeon).", "Together these used 12 vCPU-minutes."]}}